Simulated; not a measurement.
{"formula": "Zr5CuIn3", "space_group": "P-62m", "property": "magnetic ground state among collinear orders", "method": {"name": "r²SCAN", "program": "dft", "known_error": "On metals with no moment on V to Ni or in an f shell in our tests, it told rightly whether a magnet has a net moment or is an antiferromagnet in 4 of 7, gave moments to 7 of 18 that have no magnetic order, and made weak magnets' moments several times too large. Its competing phases and elements may have used one too. Put on one zero, their energies agreed within 0.13 meV per atom in nine of ten, but about one magnetic run in fifty ended in another state."}, "notes": ["The moments are spins alone, and a site's is that within a sphere whose radius is about 0.4 of its atom's shortest bond.", "A label such as Zr3 counts that element's sites, in the structure's order."], "caution": "Some of these results are doubtful; see the notes after them.", "values": {"magnetic_order": "antiferromagnetic", "kind_of_order_is_decided_in_this_method": true, "net_moment_μB_per_formula_unit": 0.0, "site_moments_μB": {"Zr3": [0.26, -0.26]}, "list_of_orders": [{"order": "the ground state's order (spins opposed in half of the Zr–Zr pairs at 2.95 Å and all at 5.02 Å)", "energy_meV_per_magnetic_atom": -8.5}, {"order": "spins opposed in half of the Zr–Zr pairs at 2.95 Å and 2/3 at 5.02 Å", "energy_meV_per_magnetic_atom": -7.6}, {"order": "spins opposed in half of the Zr–Zr pairs at 2.95 Å and 1/3 at 5.02 Å", "energy_meV_per_magnetic_atom": -5.9}, {"order": "spins opposed in half of the Zr–Zr pairs at 2.95 Å and none at 5.02 Å", "energy_meV_per_magnetic_atom": -4.3}, {"order": "no moments", "energy_meV_per_magnetic_atom": 0}]}, "structure": {"cell": {"a": 8.688, "c": 5.911}, "sites": [["Zr", "3f", 0.257, 0, 0], ["Zr", "3g", 0.7291, 0, 0.5], ["Zr", "4h", "1/3", "2/3", 0.249], ["Cu", "2e", 0, 0, 0.2776], ["In", "3f", 0.6139, 0, 0], ["In", "3g", 0.38, 0, 0.5]], "relaxed_in": "r²SCAN", "starting_structure": "a calculated one from the Materials Project"}, "ground_state": {"method": "r²SCAN", "program": "dft", "energy_above_hull_meV_per_atom": 36}, "notes_on_the_results": {"notes": ["By their coarse meshes of k-points, the list's energies can be several meV off.", "The crystal's relaxation began in space group P6_3/mcm with 18 atoms in the primitive cell, and didn't keep that symmetry.", "Spins are parallel out to 2.94 Å, and opposed in all of the Zr3–Zr3 pairs at 2.97 Å. Only some starts reach its moments, and DFT often gives such a metal moments that the real one lacks, so this one's may not be real.", "This is the lowest state found from 15 collinear starts. The list's distances and energies, per magnetic atom, are from rougher runs with fewer k-points, on the structure relaxed from parallel spins. With the two compared states relaxed and with the full k-points, this state lies 12.4 meV per magnetic atom below the state without moments. The atoms that count as magnetic here are 2/5 of the Zr."]}}